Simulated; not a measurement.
{"formula": "C16H16Se2", "space_group": "P2_1/c", "property": "electric field gradients and quadrupole couplings", "method": {"name": "r²SCAN+rVV10", "program": "dft", "known_error": "In our tests on 74 crystals, 83 quadrupole couplings of various elements lay typically 10% from the measured ones, and within 25% four times in five, though small ones can be far off."}, "notes": ["The gradients are for atoms at rest. Vzz is the tensor's principal value of largest size. A coupling is the size of eQVzz/h, for the isotope's tabulated quadrupole moment Q (Stone, IAEA, INDC(NDS)-0833, 2021). A site's number counts its element's sites in the structure's order.", "Our tests had no ²H. Where water or a CH₃, NH₃ or NH₄ group turns, a measured coupling is an average, and can be far smaller.", "The remaining notes are on the crystal's structure and ground state.", "In a crystal of molecules, the gap in r²SCAN+rVV10 was typically 35 to 45% narrower than by G₀W₀ in our tests."], "values": {"sites": {"C1": {"Vzz_1e21_V_per_m2": 2.56, "asymmetry": 0.33}, "C2": {"Vzz_1e21_V_per_m2": 2.47, "asymmetry": 0.44}, "C3": {"Vzz_1e21_V_per_m2": 2.26, "asymmetry": 0.29}, "C4": {"Vzz_1e21_V_per_m2": 2.35, "asymmetry": 0.54}, "C5": {"Vzz_1e21_V_per_m2": 2.76, "asymmetry": 0.27}, "C6": {"Vzz_1e21_V_per_m2": 3.1, "asymmetry": 0.06}, "C7": {"Vzz_1e21_V_per_m2": 2.76, "asymmetry": 0.18}, "C8": {"Vzz_1e21_V_per_m2": 2.99, "asymmetry": 0.1}, "H1": {"Vzz_1e21_V_per_m2": 2.87, "asymmetry": 0.03, "Vzz_axis": "towards a neighbouring C", "isotope": "2H", "quadrupole_coupling_size_MHz": 0.199, "highest_NQR_line_MHz": 0.15}, "H2": {"Vzz_1e21_V_per_m2": 2.74, "asymmetry": 0.03, "Vzz_axis": "towards a neighbouring C", "isotope": "2H", "quadrupole_coupling_size_MHz": 0.189, "highest_NQR_line_MHz": 0.143}, "H3": {"Vzz_1e21_V_per_m2": 2.77, "asymmetry": 0.04, "Vzz_axis": "towards a neighbouring C", "isotope": "2H", "quadrupole_coupling_size_MHz": 0.191, "highest_NQR_line_MHz": 0.145}, "H4": {"Vzz_1e21_V_per_m2": 2.84, "asymmetry": 0.07, "Vzz_axis": "towards a neighbouring C", "isotope": "2H", "quadrupole_coupling_size_MHz": 0.196, "highest_NQR_line_MHz": 0.15}, "H5": {"Vzz_1e21_V_per_m2": 2.73, "asymmetry": 0.02, "Vzz_axis": "towards a neighbouring C", "isotope": "2H", "quadrupole_coupling_size_MHz": 0.188, "highest_NQR_line_MHz": 0.142}, "H6": {"Vzz_1e21_V_per_m2": 2.85, "asymmetry": 0.06, "Vzz_axis": "towards a neighbouring C", "isotope": "2H", "quadrupole_coupling_size_MHz": 0.197, "highest_NQR_line_MHz": 0.151}, "H7": {"Vzz_1e21_V_per_m2": 2.84, "asymmetry": 0.06, "Vzz_axis": "towards a neighbouring C", "isotope": "2H", "quadrupole_coupling_size_MHz": 0.196, "highest_NQR_line_MHz": 0.15}, "H8": {"Vzz_1e21_V_per_m2": 2.8, "asymmetry": 0.07, "Vzz_axis": "towards a neighbouring C", "isotope": "2H", "quadrupole_coupling_size_MHz": 0.193, "highest_NQR_line_MHz": 0.148}, "Se": {"Vzz_1e21_V_per_m2": -59.5, "asymmetry": 0.46}}}, "structure": {"cell": {"a": 8.052, "b": 4.727, "c": 16.842, "beta": 97.28}, "sites": [["C", "4e", 0.0396, 0.249, 0.1294], ["C", "4e", 0.1787, 0.0448, 0.1242], ["C", "4e", 0.1825, 0.1439, 0.9769], ["C", "4e", 0.2443, 0.5147, 0.5524], ["C", "4e", 0.2451, 0.5944, 0.6943], ["C", "4e", 0.3728, 0.7096, 0.1948], ["C", "4e", 0.375, 0.7106, 0.5541], ["C", "4e", 0.4386, 0.6509, 0.1241], ["H", "4e", 0.0305, 0.086, 0.5841], ["H", "4e", 0.0522, 0.1495, 0.688], ["H", "4e", 0.0549, 0.22, 0.9773], ["H", "4e", 0.1957, 0.5415, 0.7496], ["H", "4e", 0.26, 0.1699, 0.47], ["H", "4e", 0.422, 0.6046, 0.25], ["H", "4e", 0.426, 0.754, 0.4987], ["H", "4e", 0.461, -0.0025, 0.3762], ["Se", "4e", 0.1808, 0.5559, 0.3748]], "relaxed_in": "r²SCAN+rVV10", "starting_structure": "a measured one from the Crystallography Open Database"}, "ground_state": {"method": "r²SCAN+rVV10", "program": "dft", "energy_above_hull_meV_per_atom": 149, "magnetic_order": "none"}, "notes_on_the_results": {"notes": ["The remaining notes are on the crystal's structure and ground state.", "Its volume ends 6% smaller than in the measured structure from which it began. The calculation leaves out thermal and zero-point expansion."]}, "run_times": {"this_property": ["r²SCAN+rVV10 single point with electric field gradients (68 atoms, 70 k-points): 41 s on 16 vCPUs (Intel Xeon)."]}}